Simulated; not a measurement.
{"formula": "BaAgZnF6", "space_group": "C2", "property": "infrared spectrum", "method": {"name": "r²SCAN, from the harmonic vibrations at Γ and the Born charges, with those charges from Berry phases, and with the electronic permittivity in HSE06", "program": "dft", "known_error": "In our tests of r²SCAN on 200 measured infrared and Raman lines of 41 crystals, half of the frequencies were within 1.6% and nine in ten within 7%, soft ones worst, but no intensity was compared with a measurement; none of those tests was on a magnet."}, "notes": ["In our tests HSE06's electronic permittivity was 5% below the measured one in MnO, and 7 to 25% below PBEsol+U's in four oxides.", "By symmetry, the optical modes are 11A + 13B, seen in both Raman and infrared spectra.", "Only a few kinds of bond are examined in naming a mode's motion, so it may also stretch others.", "The lines are at their harmonic, transverse frequencies. Stability away from Γ wasn't calculated. Intensities are areas, averaged over directions and for a mole of the formula as it's written. A relative one has the largest as 100. Brackets give the direction of the field that is absorbed. Only the main shares of the kinetic energy are given.", "The remaining notes are on the crystal's structure and ground state.", "r²SCAN can choose the wrong magnetic order, or give one to a crystal that really has none."], "caution": "The crystal's structure or ground state is in some doubt; see the notes after the results.", "structure": {"cell": {"a": 5.8, "b": 9.417, "c": 5.54, "beta": 92.41}, "sites": [["Ag", "2a", 0, 0, 0], ["Ba", "2b", 0, 0.3284, 0.5], ["Zn", "2a", 0, 0.6594, 0], ["F", "4c", 0.134, 0.827, 0.203], ["F", "4c", 0.1505, 0.5286, 0.2335], ["F", "4c", 0.197, 0.1571, 0.1901]], "relaxed_in": "r²SCAN", "starting_structure": "a calculated one from the Alexandria database"}, "values": {"infrared_active_lines": 24, "strongest_line_cm-1": 374, "its_intensity_km_per_mol": 466, "total_intensity_km_per_mol": 1911, "highest_polar_longitudinal_frequency_cm-1": 476, "lines": [{"frequency_cm-1": 45, "symmetry": "B (⊥ b)", "relative_intensity": 9, "raman_active": true, "kinetic_energy": "F 70%, Ba 19%"}, {"frequency_cm-1": 82, "symmetry": "B (⊥ b)", "relative_intensity": 5, "raman_active": true, "kinetic_energy": "F 65%, Ba 16%, Ag 15%"}, {"frequency_cm-1": 93, "symmetry": "A (∥ b)", "relative_intensity": 15, "raman_active": true, "kinetic_energy": "Ba 59%, F 27%"}, {"frequency_cm-1": 95, "symmetry": "B (⊥ b)", "relative_intensity": 1, "raman_active": true, "kinetic_energy": "Ba 43%, Ag 37%"}, {"frequency_cm-1": 110, "symmetry": "A (∥ b)", "relative_intensity": 1, "raman_active": true, "kinetic_energy": "F 93%"}, {"frequency_cm-1": 112, "symmetry": "B (⊥ b)", "relative_intensity": 12, "raman_active": true, "kinetic_energy": "F 37%, Ag 25%, Ba 25%"}, {"frequency_cm-1": 144, "symmetry": "B (⊥ b)", "relative_intensity": 15, "raman_active": true, "kinetic_energy": "F 81%"}, {"frequency_cm-1": 150, "symmetry": "A (∥ b)", "relative_intensity": 13, "raman_active": true, "kinetic_energy": "F 82%"}, {"frequency_cm-1": 170, "symmetry": "B (⊥ b)", "relative_intensity": 6, "raman_active": true, "kinetic_energy": "Zn 43%, F 23%, Ag 19%"}, {"frequency_cm-1": 176, "symmetry": "A (∥ b)", "relative_intensity": 1, "raman_active": true, "kinetic_energy": "F 95%"}, {"frequency_cm-1": 188, "symmetry": "B (⊥ b)", "relative_intensity": 1, "raman_active": true, "kinetic_energy": "F 38%, Zn 34%, Ag 16%"}, {"frequency_cm-1": 188, "symmetry": "A (∥ b)", "relative_intensity": 2, "raman_active": true, "kinetic_energy": "Zn 50%, F 32%, Ag 16%"}, {"frequency_cm-1": 219, "symmetry": "B (⊥ b)", "relative_intensity": 57, "raman_active": true, "kinetic_energy": "F 90%"}, {"frequency_cm-1": 227, "symmetry": "A (∥ b)", "relative_intensity": 1, "raman_active": true, "kinetic_energy": "F 88%"}, {"frequency_cm-1": 232, "symmetry": "B (⊥ b)", "relative_intensity": 13, "raman_active": true, "kinetic_energy": "F 87%"}, {"frequency_cm-1": 255, "symmetry": "A (∥ b)", "relative_intensity": 7, "raman_active": true, "kinetic_energy": "F 97%", "motion": "stretches Zn–F"}, {"frequency_cm-1": 273, "symmetry": "B (⊥ b)", "relative_intensity": 5, "raman_active": true, "kinetic_energy": "F 96%"}, {"frequency_cm-1": 313, "symmetry": "B (⊥ b)", "relative_intensity": 19, "raman_active": true, "kinetic_energy": "F 92%", "motion": "stretches Zn–F"}, {"frequency_cm-1": 334, "symmetry": "A (∥ b)", "relative_intensity": 75, "raman_active": true, "kinetic_energy": "F 80%", "motion": "stretches Zn–F"}, {"frequency_cm-1": 374, "symmetry": "B (⊥ b)", "relative_intensity": 100, "raman_active": true, "kinetic_energy": "F 72%, Zn 18%", "motion": "stretches Zn–F"}, {"frequency_cm-1": 385, "symmetry": "A (∥ b)", "relative_intensity": 33, "raman_active": true, "kinetic_energy": "F 89%"}, {"frequency_cm-1": 399, "symmetry": "B (⊥ b)", "relative_intensity": 5, "raman_active": true, "kinetic_energy": "F 84%"}, {"frequency_cm-1": 420, "symmetry": "A (∥ b)", "relative_intensity": 4, "raman_active": true, "kinetic_energy": "F 94%"}, {"frequency_cm-1": 432, "symmetry": "A (∥ b)", "relative_intensity": 10, "raman_active": true, "kinetic_energy": "F 97%", "motion": "stretches Zn–F"}]}, "ground_state": {"method": "r²SCAN", "program": "dft", "energy_above_hull_meV_per_atom": 60, "magnetic_order": "ferromagnetic", "kind_of_order_is_decided_in_this_method": false}, "notes_on_the_results": {"notes": ["The Born charges, as means over directions and each element's atoms, are 2.03 for Ag, 2.72 for Ba, 2.23 for Zn and −1.16 for F. A line's dipole needn't follow from the mean Born charges, since their principal values run from 1.50 to 2.45 for Ag and from −1.66 to −0.55 for F.", "The remaining notes are on the crystal's structure and ground state.", "The magnetic order is undecided, since the lowest states are too close to rank with confidence.", "The gap depends on the order: in r²SCAN and on the same k-points, another state, with opposed spins and no net moment, has a gap that is 0.05 eV wider.", "Without a U, the gap in r²SCAN of a compound with moments on an open d shell can be several times too narrow."]}, "run_times": {"this_property": ["r²SCAN finite-difference Γ-point phonons with their ground state, 2 runs (9 atoms, spin-polarised): 5.6 min (600 k-points) and 9.6 min (144 k-points) on 16 vCPUs.", "r²SCAN single point with Berry-phase polarisation, 31 runs (9 atoms, 7×7×7 k-mesh, spin-polarised): 10 to 41 s each on 16 vCPUs, summing to 13 min.", "HSE06 single point (9 atoms, 60 k-points, spin-polarised): 20 s on 16 vCPUs (AMD EPYC).", "HSE06 DFPT permittivity and Born charges with their ground state (9 atoms, 60 k-points, further k-points of its own for the field's response, spin-polarised): 4.3 min on 32 vCPUs (Intel Xeon).", "Together these used 10 vCPU-hours."]}}